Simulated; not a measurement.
{"formula": "NdAlGe", "space_group": "I4_1md", "property": "relaxed structure and ground state", "method": {"name": "LDA", "program": "our DFT code", "in_general": "The crystal is relaxed with density functional theory in our DFT code, a plane-wave PAW code, using LDA, the local density approximation, with spin. DFT starts from a learned potential's guess (PET-MAD or PET-OMat) where that lies near the starting structure, and from the starting structure too where the guess goes far. A few collinear magnetic orders are tried wherever a moment survives, and the relaxation keeps the starting symmetry unless such an order lowers it. All this is at 0 K, for perfectly ordered crystals, without zero-point energy, spin–orbit coupling, a Hubbard U or long-range dispersion forces.", "caveats": ["Holding 4f in the core can leave false steps in formation energy against La and Lu, which keep it in the valence. We haven't measured them in LDA. A frozen 4f shell overstates the lanthanides' contraction. In our r²SCAN tests against measured cells, insulators' volumes were typically 2% too large with Pr or Nd and 1 to 2% too small with Dy to Tm, against 0.5% too large with Y, La or Lu.", "Its PAW files were made for PBE, and in tests two programs' LDA formation energies typically differed by 0.01 eV per atom, and by 0.02 in oxides.", "Our PAW files hold the 4f electrons of Nd in the core, as those of a trivalent ion, so its 4f moments and levels are left out unless a method treats that shell by name."]}, "notes": ["Nd is calculated as trivalent, with its 4f electrons held in the core, so their moment and levels are left out. Its PAW file is pslibrary's, regenerated by Quantum ESPRESSO 7.5's atomic code with an added f projector that was set by agreement with VASP.", "Holding 4f in the core can leave false steps in formation energy against La and Lu, which keep it in the valence. We haven't measured them in LDA. A frozen 4f shell overstates the lanthanides' contraction. In our r²SCAN tests against measured cells, insulators' volumes were typically 2% too large with Pr or Nd and 1 to 2% too small with Dy to Tm, against 0.5% too large with Y, La or Lu."], "structure": {"cell": {"a": 4.173, "c": 14.524}, "sites": [["Nd", "4a", 0, 0, 0], ["Al", "4a", 0, 0, 0.4159], ["Ge", "4a", 0, 0, 0.5816]], "relaxed_in": "LDA", "starting_structure": "a calculated one from the Materials Project", "before_relaxation": {"space_group": "I4_1md", "cell": {"a": 4.268, "c": 14.655}, "sites": [["Nd", "4a", 0, 0, 0], ["Al", "4a", 0, 0, 0.416], ["Ge", "4a", 0, 0, 0.5821]]}}, "values": {"volume_Å3_per_atom": 21.07, "density_g_per_cm3": 6.41, "formation_energy_eV_per_atom": -0.737, "band_gap_eV": 0.0, "magnetic_order_without_4f_moments": "none"}, "notes_on_the_results": {"notes": ["Relaxed NdAlGe: space group I4_1md, 6 atoms in the primitive cell, 21.07 Å³ per atom, 6.41 g/cm³", "Neighbours: Nd has 6 Ge (4 at 3.18 and 2 at 3.21 Å) and 6 Al at 3.19 Å. Al has 3 Ge (1 at 2.41 and 2 at 2.42 Å) and 6 Nd at 3.19 Å. Ge has 3 Al (1 at 2.41 and 2 at 2.42 Å) and 6 Nd (4 at 3.18 and 2 at 3.21 Å).", "Formation energy: −0.737 eV per atom, from double hcp Nd (space group P6_3/mmc), fcc Al (space group Fm-3m) and Ge (space group Fd-3m).", "Magnetism: no moments. No lower state came from starting with parallel spins. Nd's 4f moment is left out, since its 4f electrons are held in the core.", "Band gap (LDA): none, as the valence and conduction bands overlap, by at least 0.25 eV. The density of states at the Fermi level, averaged over about 0.1 eV, is 0.05 per eV per atom."]}, "run_times": {"this_calculation": ["Our DFT code, LDA single point, 5 runs (6 atoms): from 3 s (64 k-points, spin-polarised) to 9 s (243 k-points, spin-polarised, light settings) on 4 vCPUs (AMD EPYC), summing to 25 s.", "Our DFT code, LDA relaxation, 2 runs (6 atoms, 4 steps): 9 s (147 k-points) and 17 s (400 k-points) on 4 vCPUs (AMD EPYC).", "Our DFT code, LDA single point with band energies, 3 runs (6 atoms, 400 k-points): from 5 s (bands at 29 k-points) to 12 s (bands at 172 k-points) on 4 vCPUs (AMD EPYC), summing to 22 s.", "Our DFT code, LDA single point with band energies (6 atoms, 400 k-points, bands at 546 k-points): 11 s on 16 vCPUs (AMD EPYC).", "Together these used 7.8 vCPU-minutes."]}}